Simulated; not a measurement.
{"formula": "VFePd4", "space_group": "Pmmm", "property": "orbital make-up of the electronic states", "method": {"name": "r²SCAN, with Löwdin's projections of the states", "program": "our DFT code", "known_error": "In our tests on 61 crystals, our DFT code and VASP agreed within 0.05 eV on a centre and 1 point on a share nine times in ten, but another choice of orbitals often changes a share by 10 to 60% of itself, and typically moves a centre by 0.1 eV, or by 0.3 for an early metal's d and 0.7 for a metal's p."}, "notes": ["Our DFT code projects the states on free atoms' orbitals, made orthogonal by Löwdin's method, and our own script averages over energy, so counts and shares are approximate.", "A shell's centre is the mean energy of the middle 80% of its filled states, over all its element's atoms, and its marks are the means around their 10% and 90% points. Its count includes its share of the bonds, so a formally empty shell has one too.", "Energies are from the Fermi level, and states are counted down to −12 eV, or −17 for V 3d. A shell may have gaps between its marks, so its centre is a mean and needn't be a level. Weight in a distant band can pull a mark far out, and the centre too.", "Densities of states are of both spins, and are converged to about 5%, except beside narrow peaks and in dips. Those at the Fermi level are averaged over about 0.1 eV, so beside a steep edge they take in its tail.", "The rest of the states lies in shells that aren't named, such as most elements' outer s, or in no orbital, as between the atoms. Most metals' empty p shells aren't projected on, so their neighbours' counts and shares take in part of that weight.", "The remaining notes are on the crystal's structure and ground state.", "r²SCAN puts the magnetic metals Cr, Fe and Co too low in energy beside many of their compounds, so one that has been made can seem unstable, most of all where that element is among its competing phases.", "r²SCAN can give a metal moments that are too large, or that the real one lacks, and can choose the wrong order."], "structure": {"cell": {"a": 2.791, "b": 3.7, "c": 8.309}, "sites": [["V", "1a", 0, 0, 0], ["Fe", "1h", 0.5, 0.5, 0.5], ["Pd", "2q", 0, 0, 0.3384], ["Pd", "2t", 0.5, 0.5, 0.1612]], "relaxed_in": "r²SCAN", "starting_structure": "a calculated one from the Open Quantum Materials Database"}, "values": {"filled_shells": {"V 3d": {"electrons_per_atom": 3.7, "centre_eV": -2.02, "lower_mark_eV": -4.8, "upper_mark_eV": -0.3}, "Fe 3d": {"electrons_per_atom": 6.4, "centre_eV": -3.71, "lower_mark_eV": -5.4, "upper_mark_eV": -1.0}, "Pd 4d": {"electrons_per_atom": 9.3, "centre_eV": -3.27, "lower_mark_eV": -5.2, "upper_mark_eV": -1.3}}, "states_at_the_fermi_level_per_eV_per_atom": 0.67, "mean_states_per_eV_per_atom_in_ranges_from_the_fermi_level": {"−1.5 to 0 eV": 1.01, "−0.3 to 0 eV": 0.62, "0 to 0.3 eV": 0.69, "0 to 1.5 eV": 0.98}, "shares_at_the_fermi_level_percent": {"V 3d": 36, "Pd 4d": 28, "Fe 3d": 19, "the rest": 18}, "states_at_the_fermi_level_per_eV_per_atom_of_its_element": {"V 3d": 1.44, "Fe 3d": 0.75, "Pd 4d": 0.28}}, "ground_state": {"method": "r²SCAN", "program": "our DFT code", "energy_above_hull_meV_per_atom": 32, "magnetic_order": "ferrimagnetic"}, "notes_on_the_results": {"notes": ["Within 1.5 eV of the Fermi level the density of states, per eV and atom and averaged over about 0.1 eV, is highest (1.68) at −1.25 eV. Within 1.5 eV of the Fermi level it is lowest (0.59) at −0.30 eV."]}, "run_times": {"this_property": ["Our DFT code, r²SCAN single point with density of states (6 atoms, 650 k-points, 3,312-point k-mesh for the density of states, spin-polarised): 48 s on 16 vCPUs (AMD EPYC)."]}}